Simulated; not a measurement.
{"formula": "Sc2Mn3Ir", "space_group": "C2/m", "property": "magnetic ground state among collinear orders", "method": {"name": "r²SCAN", "program": "dft", "known_error": "On metals of V to Ni other than oxides and halides in our tests, it told rightly whether a magnet has a net moment or is an antiferromagnet in 82 of 96, made strong magnets' net moments 14% too large on average, and gave moments to 13 of 22 that have no magnetic order. Its competing phases and elements may have used one too. Put on one zero, their energies agreed within 0.13 meV per atom in nine of ten, but about one magnetic run in fifty ended in another state."}, "notes": ["The moments are spins alone, and a site's is that within a sphere whose radius is about 0.4 of its atom's shortest bond.", "A label such as Mn2 counts that element's sites, in the structure's order.", "The polarisation is averaged over about 0.1 eV.", "Moments that are too large can reverse the polarisation's sign, as they do in iron.", "In our tests r²SCAN made most magnetic metals' net moments too large, a few by over half. A weak moment can be several times too large, and even a large one may not be real.", "r²SCAN's large moments on Mn made several metals' volumes over 5% too large in our tests."], "caution": "Some of these results are doubtful; see the notes after them.", "values": {"magnetic_order": "ferrimagnetic", "kind_of_order_is_decided_in_this_method": false, "net_moment_μB_per_formula_unit": 2.34, "magnetisation_T": 0.28, "site_moments_μB": {"Sc": -0.24, "Mn2": 3.22, "Mn1": -3.37, "Ir": 0.08}, "spin_polarisation_at_fermi_level_percent": 0, "with_spin_orbit": {"sizes_of_spin_moments_μB": {"Sc": 0.24, "Mn": {"from": 3.21, "to": 3.36}}, "net_spin_moment_μB_per_formula_unit": 2.34}, "without_it_on_the_same_k_points": {"sizes_of_spin_moments_μB": {"Sc": 0.24, "Mn": {"from": 3.22, "to": 3.38}}, "net_spin_moment_μB_per_formula_unit": 2.33}, "list_of_orders": [{"order": "the ground state's order (spins opposed in 2/3 of the Mn–Mn pairs at 2.60 Å, 2/3 at 4.48 Å and 2/3 at 4.51 Å)", "energy_meV_per_magnetic_atom": -180}, {"order": "spins opposed in 2/3 of the Mn–Mn pairs at 2.60 Å, 2/3 at 4.48 Å and 1/3 at 4.51 Å", "energy_meV_per_magnetic_atom": -156}, {"order": "spins opposed in 2/3 of the Mn–Mn pairs at 2.60 Å, 1/3 at 4.48 Å and 1/3 at 4.51 Å", "energy_meV_per_magnetic_atom": -153}, {"order": "spins opposed in 2/3 of the Mn–Mn pairs at 2.60 Å, 1/3 at 4.48 Å and 2/3 at 4.51 Å", "energy_meV_per_magnetic_atom": -134}, {"order": "parallel spins on Mn with Sc opposed", "energy_meV_per_magnetic_atom": 0}]}, "structure": {"cell": {"a": 8.618, "b": 5.236, "c": 5.213, "beta": 123.91}, "sites": [["Sc", "4i", 0.3739, 0, 0.6214], ["Mn", "2a", 0, 0, 0], ["Mn", "4e", 0.25, 0.25, 0], ["Ir", "2c", 0, 0, 0.5]], "relaxed_in": "r²SCAN", "starting_structure": "a calculated one from the Alexandria database"}, "ground_state": {"method": "r²SCAN", "program": "dft", "energy_above_hull_meV_per_atom": 0}, "notes_on_the_results": {"notes": ["The values with spin–orbit coupling rest on a further run, with no atom moved and the spins started at 58° to c. All the others leave it out.", "By their coarse meshes of k-points, the list's energies can be several meV off.", "The magnetic order is undecided, since most of the net moment is that of Mn spins, alone or in chains or layers, on which the other spins' couplings largely cancel, and no order was obtained that differs only in that these alternate. The values are for the one that ends lowest. Spins are opposed in all of the Mn1–Mn2 pairs at 2.52 Å and in none of the Mn2–Mn2 pairs at 2.62 Å.", "This is the lowest state found from nine collinear starts. The list's distances and energies, per Mn, are from rougher runs with fewer k-points, on the structure relaxed from parallel spins. With the two compared states relaxed and with the full k-points, this state lies 215 meV per Mn below the state whose large Mn spins are parallel. The list leaves out further states, from −105 up.", "By our own fit to the orders' energies, the Mn–Mn pairs at 2.60 Å favour opposed spins, yet this order has 1/3 of them parallel. So a non-collinear order, which this search leaves out, is likely to be lower.", "The starting and relaxed structures are both distorted forms of one more symmetric crystal, but about different axes of it. The given structure, and any values by direction, are those of one domain of that distortion. A mixture of domains, or warmth, could average the distortion out."]}}